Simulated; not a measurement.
{"formula": "Ba2AlNbO6", "space_group": "Fm-3m", "property": "point defect", "of": {"defect": "Mg on Al's site"}, "method": {"name": "HSE06 supercell at one k-point, with the atoms held where r²SCAN left them after a search in PBEsol, and corrected for its size", "program": "VASP 6.6.1, with our DFT code for the band gap and the permittivities, and pydefect 0.10.1 for the correction"}, "notes": ["Charges from +1 to −1 were calculated, in a supercell of 60 atoms whose images lie 9.8 Å apart. There, at one mean-value k-point, away from Γ, VASP relaxed nine defect structures with PBEsol, and then, with r²SCAN, the best at each charge that the defect held. A relaxation stops, often at its first step in the second functional, once it is predicted to gain under 4 meV more in the first or 8 meV in the second, and that gain is counted. One that runs out of steps may have up to 50 meV left. The size correction (after Kumagai and Oba) uses a static permittivity of 28.", "Only the nearest neighbours are listed, so longer bonds may be left out.", "In such a compound of Nb, HSE06's gap may be too wide as well as too narrow, and the levels' depths err with it.", "The remaining notes are on the crystal's structure and ground state.", "In a wide-gap oxide of Ti, V, Nb, Ta, Mo or W, the gap in r²SCAN is typically 0 to 15% below the measured edge of absorption, by our tests."], "caution": "Some of these results are doubtful; see the notes after them.", "structure": {"cell": {"a": 7.976}, "sites": [["Ba", "8c", 0.25, 0.25, 0.25], ["Al", "4a", 0, 0, 0], ["Nb", "4b", 0.5, 0.5, 0.5], ["O", "24e", 0.2476, 0, 0]], "relaxed_in": "r²SCAN", "starting_structure": "a calculated one from the Alexandria database"}, "values": {"host_band_gap_eV": 4.49, "stable_charges": null, "transition_levels": [{"charges": "0/-1", "above_valence_band_eV": null, "below_conduction_band_eV": null}]}, "ground_state": {"method": "r²SCAN", "program": "our DFT code", "energy_above_hull_meV_per_atom": 10, "magnetic_order": "none"}, "notes_on_the_results": {"notes": ["VASP then ran HSE06 on three of the defect's structures and on the perfect cell, with the atoms held. Those are the states that were stable in r²SCAN or might become so, and the hybrid hasn't tested any other charge. The valence-band top is the perfect cell's highest level, moved by r²SCAN's step from its k-point to the true top, and the gap of 4.5 eV is HSE06's by our DFT code.", "The study in r²SCAN has these doubts. A hole traps itself beside it by 0.44 eV, and in the perfect crystal by 0.30 eV, so the defect hardly binds it, and the energy and levels at a charge of 0 aren't counted. The hybrid ran only on its structures, so a level beside a charge of 0 isn't settled here either.", "As the Fermi level rises through the gap, the defect's charge seems to go from 0 to −1. (0/−1) isn't settled: at a charge of 0, the study in r²SCAN, with self-interaction taken out, traps its hole, and the hybrid binds it less than that study does, and by under 0.6 eV if at all, on a structure from that study. Whatever that state's energy, the charges +1 and −1 cross 0.07 eV above the valence-band top and 4.41 eV below the conduction-band bottom, so the acceptor level is at least that deep. It isn't known whether the defect can turn positive.", "Counting from the valence-band top, the study from r²SCAN's energies, in the same gap, has (0/−1) at 0.44 eV. That study's energy at a charge of 0 isn't plain r²SCAN's, whose self-interaction tends to spread a carrier. The trapped hole's energy is taken from its orbital, as calculated in the same structure without that carrier. Not all of that study's levels are settled.", "At a charge of −1, it has 6 O at 2.06 Å, where Al had 6 O at 1.97 Å.", "At a charge of +1, HSE06 leaves a force of 0.8 eV/Å, net of any in the perfect cell, on an atom of a localised state that misses being stable by 0.09 eV, so that state might gain up to some tenths of an eV by relaxing. With self-interaction taken out, the study in r²SCAN traps a hole 0.44 eV from the valence-band top, at a charge of 0. Methods can differ by half an eV or more on such a carrier, even on one structure.", "These further numbers aren't settled. A state at a charge of 0 isn't counted, since a carrier is bound less than in r²SCAN with its self-interaction taken out. If it is counted, then by HSE06's own states, at +1, 0 and −1, (0/−1) lies 0.24 eV above the valence-band top.", "No starting structure put a second hole into the first one's distortion, so a state with two may lie lower than any here, which would deepen its level or add one."], "on_the_method": {"known_error": "Only two deep acceptors' levels were checked, which were 0.06 and 0.13 eV deeper than measured."}}, "run_times": {"this_property": ["Our DFT code, r²SCAN single point (10 atoms, 4×4×4 k-mesh): 4 s on 4 vCPUs (AMD EPYC).", "Our DFT code, HSE06 single point (10 atoms, 4×4×4 k-mesh): 10 s on 16 vCPUs (AMD EPYC).", "Our DFT code, r²SCAN single point with band energies (10 atoms, 5×5×5 k-mesh, bands at 4 k-points): 6 s on 4 vCPUs (AMD EPYC).", "Our DFT code, r²SCAN DFPT Γ-point phonons, permittivity and Born charges with their ground state (10 atoms, 4×4×4 k-mesh, further k-points of its own for the field's response): 22 s on 4 vCPUs (AMD EPYC).", "pydefect, finite-size charge corrections, 14 runs: 2 to 3 s each on 4 vCPUs, summing to 31 s.", "Its runs, timed or not, include those on the perfect crystal, and the semilocal search for the defect's structures."]}}